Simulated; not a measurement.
{"formula": "Ti3SiN4", "space_group": "Pm-3m", "property": "shifts of the vibrations at Γ with pressure", "method": {"name": "harmonic modes at Γ, from force constants by displacements in r²SCAN, in cells with 2% less and more volume, with the shape and atoms relaxed, in the same magnetic order", "program": "The DFT code, with our own scripts for the modes and their slopes", "known_error": "In our only test on a metal, Sb, the slope was nearly twice the measured one, while in 14 insulators without moments, half of 62 measured slopes, all under 10 cm⁻¹ per GPa, were met within 0.4."}, "notes": ["A Grüneisen parameter is −d ln ν/d ln V, and a slope is that times the frequency over the bulk modulus, both at zero pressure and 0 K.", "A line whose frequency is imaginary or zero is given no shift.", "The magnetic order lowers the symmetry, and so splits some lines. Their means are given.", "A negative frequency is an imaginary one.", "The k-points can move a metal's low modes far: in our tests a denser mesh raised one by half in one metal, and made a large imaginary one real in another."], "caution": "Some of these results are doubtful; see the notes after them.", "structure": {"cell": {"a": 4.228}, "sites": [["Ti", "3c", 0, 0.5, 0.5], ["Si", "1a", 0, 0, 0], ["N", "1b", 0.5, 0.5, 0.5], ["N", "3d", 0.5, 0, 0]], "relaxed_in": "r²SCAN", "starting_structure": "an ordered model of a disordered alloy, made by putting other elements into a structure from the Materials Project or the Crystallography Open Database and relaxing it with the learned potential PET-OMat"}, "values": {"highest_mode_slope_cm-1_per_GPa": null, "highest_mode_gruneisen_parameter": null, "least_gruneisen_parameter_of_modes_from_50_cm-1": null, "modes": [{"frequency_cm-1": -348, "symmetry": "T1u", "allowed_in": "infrared", "gruneisen_parameter": null, "slope_cm-1_per_GPa": null, "kinetic_energy_and_motion": "N 61%, Si 39%; stretches Si–N"}, {"frequency_cm-1": 242, "symmetry": "T1u", "allowed_in": "infrared", "gruneisen_parameter": null, "slope_cm-1_per_GPa": null, "kinetic_energy_and_motion": "Ti 67%, N 17%, Si 17%"}, {"frequency_cm-1": 256, "symmetry": "T2u", "allowed_in": "neither Raman nor infrared", "gruneisen_parameter": null, "slope_cm-1_per_GPa": null, "kinetic_energy_and_motion": "Ti 91%"}, {"frequency_cm-1": 310, "symmetry": "T1u", "allowed_in": "infrared", "gruneisen_parameter": null, "slope_cm-1_per_GPa": null, "kinetic_energy_and_motion": "Ti 47%, Si 31%, N 22%"}, {"frequency_cm-1": 525, "symmetry": "T1u", "allowed_in": "infrared", "gruneisen_parameter": null, "slope_cm-1_per_GPa": null, "kinetic_energy_and_motion": "N 80%, Ti 20%; stretches Ti–N"}, {"frequency_cm-1": 556, "symmetry": "T2u", "allowed_in": "neither Raman nor infrared", "gruneisen_parameter": null, "slope_cm-1_per_GPa": null, "kinetic_energy_and_motion": "N 91%; stretches Ti–N"}, {"frequency_cm-1": 570, "symmetry": "T1u", "allowed_in": "infrared", "gruneisen_parameter": null, "slope_cm-1_per_GPa": null, "kinetic_energy_and_motion": "N 96%; stretches Ti–N"}], "bulk_modulus_GPa": 248}, "ground_state": {"method": "r²SCAN", "program": "dft", "energy_above_hull_meV_per_atom": 467, "magnetic_order": "antiferromagnetic", "kind_of_order_is_decided_in_this_method": false}, "notes_on_the_results": {"notes": ["If it's really a metal, free electrons largely hide the infrared lines.", "An imaginary frequency means that in r²SCAN the crystal would distort along that vibration. Moving the atoms along the vibration at 348i cm⁻¹ would lower the space group to P4mm, R3m or Amm2, or further, depending on how its components are combined.", "No shift counts as a value, since the structure is unstable as calculated.", "Its harmonic spectrum, by frozen waves, has a mode of 435i cm⁻¹ at M, so the crystal may distort at 0 K, and all of this is for the undistorted structure. r²SCAN can invent an imaginary mode in a magnetic metal: in our test it gave a stable ferromagnet (hcp Co) a large one, in two programs. But 13% of the modes in its spectrum are imaginary, against 1% in that test.", "The remaining notes are on the crystal's structure and ground state.", "The magnetic order is undecided, since the lowest states are too close to rank with confidence. Only some starts reach its moments, and DFT often gives such a metal moments that the real one lacks, so this one's may not be real."]}, "run_times": {"this_property": ["r²SCAN relaxation in a fixed cell, 5 runs (16 atoms, 9×9×9 k-mesh, spin-polarised, 1 step): 10 to 13 s each on 16 vCPUs (AMD EPYC), summing to 56 s.", "r²SCAN finite-difference Γ-point phonons with their ground state, 3 runs (16 atoms, 9×9×9 k-mesh, spin-polarised): 12 to 15 min each on 16 vCPUs (AMD EPYC), summing to 40 min.", "Together these used 11 vCPU-hours."]}}